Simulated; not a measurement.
{"formula": "SrCa3Cu2O6", "space_group": "Cm", "property": "relaxed structure and formation energy", "method": {"name": "r²SCAN+U (U = 3 eV on Cu)", "program": "dft", "known_error": "On oxides, oxysalts and halides of mono- and divalent Cu in our tests, each left out of the fit of its elements' energies, it missed measured formation enthalpies by 0.02 eV per atom on average. Its competing phases and elements may have used one too. Put on one zero, their energies agreed within 0.13 meV per atom in nine of ten, but about one magnetic run in fifty ended in another state."}, "notes": ["A learned potential took the relaxation's first steps, and DFT finished it. No distortion of lower symmetry was looked for, except any that an order of spins or orbitals brings, so the crystal may be unstable against one.", "The hull is built from a list of measured and predicted phases of these elements, in the same method. Most of those were relaxed by a learned potential and then loosely by DFT, which in a few left the potential's cell as it was.", "The energies of the metals with a U, and of O₂, F₂ and Cl₂, each have a shift that is fitted to measured formation enthalpies.", "A label such as Ca1 counts that element's sites, in the structure's order.", "The formation energy is relative to fcc Sr (ferromagnetic in r²SCAN, unlike the real metal; the moments lower that metal by about 8 meV per Sr atom), fcc Ca, Cu's fitted energy and O₂'s fitted energy.", "Our list of phases has no other structure of this formula, so none was compared.", "The relaxed crystal is itself among the listed phases, one from the Materials Project.", "Its gap is called direct or indirect in the zone of the magnetic cell, which is twice as large as the crystal's primitive cell and folds its bands.", "In our tests on ten oxides and oxychlorides of divalent Cu, the gap in r²SCAN with a U missed measured ones by 0.4 eV on average, and was from 1.0 too narrow to 0.4 too wide.", "r²SCAN+U can choose the wrong magnetic order, or give one to a crystal that really has none."], "caution": "Some of these results are doubtful; see the notes after them.", "structure": {"cell": {"a": 12.75, "b": 3.81, "c": 6.625, "beta": 105}, "sites": [["Sr", "2a", 0, 0, 0], ["Ca", "2a", -0.0015, 0, 0.4994], ["Ca", "2a", 0.2973, 0, 0.1512], ["Ca", "2a", 0.2983, 0, 0.6471], ["Cu", "2a", 0.6481, 0, 0.8145], ["Cu", "2a", 0.6497, 0, 0.3342], ["O", "2a", 0.1524, 0, 0.3343], ["O", "2a", 0.1512, 0, 0.8161], ["O", "2a", 0.4885, 0, 0.2561], ["O", "2a", 0.4878, 0, 0.7322], ["O", "2a", 0.805, 0, 0.9038], ["O", "2a", 0.8089, 0, 0.4044]], "relaxed_in": "r²SCAN+U (U = 3 eV on Cu)", "before_relaxation": {"source": "a calculated one from the Materials Project", "space_group": "Cm", "cell": {"a": 12.76, "b": 3.867, "c": 6.705, "beta": 105.23}, "sites": [["Sr", "2a", 0, 0, 0], ["Ca", "2a", 0.0003, 0, 0.5001], ["Ca", "2a", 0.2972, 0, 0.1511], ["Ca", "2a", 0.2969, 0, 0.646], ["Cu", "2a", 0.6482, 0, 0.8202], ["Cu", "2a", 0.6499, 0, 0.3287], ["O", "2a", 0.1525, 0, 0.3323], ["O", "2a", 0.1522, 0, 0.8198], ["O", "2a", 0.4884, 0, 0.254], ["O", "2a", 0.4886, 0, 0.7344], ["O", "2a", 0.8043, 0, 0.9027], ["O", "2a", 0.8095, 0, 0.4042]]}}, "values": {"formation_energy_eV_per_atom": -2.439, "energy_above_hull_meV_per_atom": 12, "band_gap_eV": 1.69, "gap_is_direct": false, "least_direct_gap_eV": 1.77, "density_g_per_cm3": 4.6, "volume_Å3_per_atom": 12.95, "magnetic_order": "antiferromagnetic", "kind_of_order_is_decided_in_this_method": true, "net_moment_μB_per_formula_unit": 0.0, "dimensions_of_bonding": 3, "is_polar": true, "nearest_neighbours_Å": {"Cu–O": 1.91, "Ca–O": 2.34, "Sr–O": 2.4}, "neighbours": {"Sr": "7 O at 2.40 to 2.58 Å", "Ca1 and Ca3": "7 O at 2.34 to 2.54 Å", "Ca2": "7 O at 2.36 to 2.53 Å", "Cu1 and Cu2": "4 O at 1.91 to 1.99 Å [CuO₄ square]", "O1 and O2": "2 Cu at 1.91 Å (178° apart), 3 Ca at 2.40 to 2.50 Å and 1 Sr at 2.53 to 2.54 Å", "O3 and O4": "1 Cu at 1.97 to 1.99 Å, 3 Ca at 2.34 to 2.48 Å and 2 Sr at 2.58 Å", "O5": "1 Cu at 1.93 Å, 1 Sr at 2.40 Å and 4 Ca (2 at 2.53 and 2 at 2.54 Å)", "O6": "1 Cu at 1.96 Å and 5 Ca (1 at 2.34 and 4 at 2.52 Å)"}, "shortest_distances_of_other_pairs_Å": {"Ca–Cu": 3.08, "Sr–Cu": 3.15, "Cu–Cu": 3.19, "Ca–Ca": 3.28, "Sr–Ca": 3.31, "Sr–Sr": 3.81}, "lowest_mixture_of_other_formulas": [{"formula": "Ca2CuO3", "space_group": "Immm", "share_of_atoms": 0.5, "formation_energy_eV_per_atom": -2.476, "structure_is_from": "the Materials Project"}, {"formula": "SrCuO2", "space_group": "Cmcm", "share_of_atoms": 0.333, "formation_energy_eV_per_atom": -1.993, "structure_is_from": "the Materials Project"}, {"formula": "CaO", "space_group": "Fm-3m", "share_of_atoms": 0.167, "formation_energy_eV_per_atom": -3.293, "structure_is_from": "the Materials Project"}], "energy_above_that_mixture_meV_per_atom": 12}, "notes_on_the_results": {"notes": ["Through its 7 O, Sr shares faces with 2 Ca, edges with 2 Sr, 5 Ca and 4 Cu, and corners with 6 Ca and 1 Cu. Through its 7 O, Ca1 shares faces with 2 Sr, edges with 7 Ca and 4 Cu, and corners with 4 Sr, 2 Ca and 1 Cu. Through its 7 O, Ca2 shares faces with 2 Ca, edges with 3 Sr, 4 Ca and 4 Cu, and corners with 6 Ca and 1 Cu. Through its 7 O, Ca3 shares faces with 2 Ca, edges with 2 Sr, 5 Ca and 4 Cu, and corners with 2 Sr, 4 Ca and 1 Cu. Through its 4 O, Cu1 shares edges with 2 Sr and 6 Ca, and corners with 1 Sr, 1 Ca and 2 Cu (Cu–O–Cu 178°). Through its 4 O, Cu2 shares edges with 2 Sr and 6 Ca, and corners with 2 Ca and 2 Cu (Cu–O–Cu 178°).", "Occupations of the d shells' natural orbitals, out of 1 for each spin, with U = 3 eV on Cu: Cu1, majority 1.00 × 3, 0.97 × 2 and minority 1.00 × 3, 0.96, 0.49; Cu2, majority 1.00 × 3, 0.97 × 2 and minority 1.00 × 3, 0.96, 0.48.", "The electrons with a U may settle in several states, and this is the lowest that a search found in this cell."]}, "run_times": {"relaxation_and_ground_state": ["The learned potential PET-MAD, first guess at the structure, which DFT may not use (12 atoms): 13 s on 4 vCPUs (AMD EPYC).", "r²SCAN+U single point, 9 runs: from 16 s (12 atoms, 128 k-points, light settings) to 54 s (12 atoms, 72 k-points, spin-polarised) on 4 vCPUs (AMD EPYC), summing to 4.3 min.", "r²SCAN+U single point, 17 runs (spin-polarised): from 17 s (12 atoms, 160 k-points, light settings) to 94 s (48 atoms, 40 k-points, light settings) on 16 vCPUs (AMD EPYC), summing to 9.4 min.", "r²SCAN+U search for the lowest filling of the orbitals, 3 runs (spin-polarised, light settings): from 21 s (24 atoms, 12 k-points) to 32 s (12 atoms, 16 k-points) on 4 vCPUs (AMD EPYC), summing to 84 s.", "r²SCAN+U relaxation, 3 runs (spin-polarised): from 37 s (24 atoms, 36 k-points, 5 steps) to 45 s (12 atoms, 240 k-points, 6 steps) on 16 vCPUs (AMD EPYC), summing to 2.0 min.", "r²SCAN+U single point with band energies, 3 runs (24 atoms, 140 k-points, spin-polarised): from 75 s (bands at 30 k-points) to 1.9 min (bands at 102 k-points) on 16 vCPUs (AMD EPYC), summing to 4.9 min.", "Together these used 4.7 vCPU-hours."]}}